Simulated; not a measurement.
{"formula": "MnPtF6", "space_group": "R-3", "property": "electronic permittivity and Born charges", "method": {"name": "HSE06 perturbation theory, with the ions held, on the structure from r²SCAN+U (U = 1.7 eV on Mn), in its magnetic order and averaged over that order's domains", "program": "dft", "known_error": "In our tests of HSE06 on 15 magnetic insulators, beside four in which it gave no value or didn't finish, the electronic permittivity was typically 6% from the measured one, and no crystal's mean error was much over 10%, except in two compounds of Eu, whose values were 20 and 51% too high."}, "notes": ["The indices and the reflectance, at normal incidence, hold well below the gap and above the vibrations, and the polarisability is by Clausius and Mossotti's relation. A single permittivity is a mean over directions, and the single index and the reflectance follow from the mean electronic permittivity. The principal indices are listed lowest first, and the birefringence is their spread.", "Tensors have x along a and y in the plane of a and b, and a Born tensor is that of the atom at its site's listed position, with a row for each direction of the field.", "The structure's stability wasn't tested in HSE06.", "The values leave out spin–orbit coupling.", "The remaining notes are on the crystal's structure and ground state.", "In our tests on five chlorides and bromides, the gap in r²SCAN with a U was up to 1.5 eV too narrow. We have tested no fluoride, whose gap may be several eV too narrow.", "r²SCAN+U can choose the wrong magnetic order, or give one to a crystal that really has none."], "structure": {"cell": {"a": 5.083, "c": 14.201}, "sites": [["Mn", "3a", 0, 0, 0], ["Pt", "3b", 0, 0, 0.5], ["F", "18f", 0.0152, 0.3641, 0.2472]], "relaxed_in": "r²SCAN+U (U = 1.7 eV on Mn)", "starting_structure": "a measured one from the Crystallography Open Database"}, "values": {"electronic_permittivity": 2.94, "refractive_index": 1.71, "principal_refractive_indices": [1.696, 1.696, 1.748], "birefringence": 0.052, "reflectance_below_the_gap": 0.069, "electronic_polarisability_Å3_per_formula_unit": 9.92, "electronic_permittivity_tensor": [[2.88, 0, 0], [0, 2.88, 0], [0, 0, 3.06]], "born_charges_e": [{"site": "Mn", "mean": 2.72, "tensor": [[2.6, -0.31, 0], [0.31, 2.6, 0], [0, 0, 2.97]]}, {"site": "Pt", "mean": 3.27, "tensor": [[3.24, 0.43, 0], [-0.43, 3.24, 0], [0, 0, 3.34]]}, {"site": "F", "mean": -1.0, "tensor": [[-0.98, -0.5, 0.61], [-0.47, -0.97, 0.54], [0.56, 0.58, -1.05]]}]}, "ground_state": {"method": "r²SCAN+U", "program": "dft", "energy_above_hull_meV_per_atom": 0, "magnetic_order": "antiferromagnetic"}, "run_times": {"this_property": ["HSE06 single point (16 atoms, 24 k-points, spin-polarised): 30 s on 16 vCPUs (AMD EPYC).", "HSE06 DFPT permittivity and Born charges with their ground state (16 atoms, 24 k-points, spin-polarised): 8.9 min on 32 vCPUs (AMD EPYC).", "Together these used 4.9 vCPU-hours."]}}